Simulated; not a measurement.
{"formula": "Sr2FeWO6", "space_group": "P2_1/c", "property": "relaxed structure and formation energy", "method": {"name": "r²SCAN+U (U = 2.5 eV on Fe and 3 eV on W)", "program": "dft", "known_error": "On oxides and halides with a U in our tests, it missed measured formation enthalpies by 0.03 eV per atom and volumes by 1% on average. Its competing phases and elements may have used any of our builds. Put on one zero, their energies agreed within 0.13 meV per atom in nine of ten, but about one magnetic run in fifty ended in another state."}, "notes": ["A learned potential took the relaxation's first steps, and DFT finished it. No distortion of lower symmetry was looked for, except any that an order of spins or orbitals brings, so the crystal may be unstable against one.", "The values with spin–orbit coupling rest on a further run, with no atom moved and the spins started along c. All the others leave it out.", "The hull is built from a list of measured and predicted phases of these elements, in the same method. Most of those were relaxed by a learned potential and then loosely by DFT, which in a few left the potential's cell as it was.", "The energies of the metals with a U, and of O₂, F₂ and Cl₂, each have a shift that is fitted to measured formation enthalpies.", "A label such as O1 counts that element's sites, in the structure's order.", "The formation energy is relative to fcc Sr (ferromagnetic in r²SCAN, unlike the real metal; the moments lower that metal by about 8 meV per Sr atom), Fe's fitted energy, W's fitted energy and O₂'s fitted energy.", "Its gap is called direct or indirect in the zone of the magnetic cell, which is twice as large as the crystal's primitive cell and folds its bands.", "The formation energy isn't corrected for spin–orbit coupling.", "In our tests on oxides, the gap in r²SCAN with a U missed measured ones by 0.5 eV on average, and was about as often too wide as too narrow.", "r²SCAN+U can choose the wrong magnetic order, or give one to a crystal that really has none."], "caution": "Some of these results are doubtful; see the notes after them.", "values": {"formation_energy_eV_per_atom": -2.677, "energy_above_hull_meV_per_atom": 0, "band_gap_eV": 1.64, "gap_is_direct": false, "least_direct_gap_eV": 1.65, "density_g_per_cm3": 6.69, "volume_Å3_per_atom": 12.69, "magnetic_order": "antiferromagnetic", "kind_of_order_is_decided_in_this_method": true, "net_moment_μB_per_formula_unit": 0.0, "band_gap_with_spin_orbit_eV": 1.59, "dimensions_of_bonding": 3, "is_polar": false, "nearest_neighbours_Å": {"W–O": 1.92, "Fe–O": 2.06, "Sr–O": 2.54}, "neighbours": {"Sr": "12 O at 2.54 to 3.23 Å [distorted SrO₁₂ cuboctahedron]", "Fe": "6 O (2 at 2.06 and 4 at 2.15 Å) [FeO₆ octahedron]", "W": "6 O (4 at 1.92 and 2 at 1.93 Å) [WO₆ octahedron]", "O1": "1 W at 1.93 Å, 1 Fe at 2.06 Å (W–O–Fe 160°) and 3 Sr (1 at 2.54, 1 at 2.69 and 1 at 3.03 Å)", "O2": "1 W at 1.92 Å, 1 Fe at 2.15 Å (W–O–Fe 162°) and 3 Sr (1 at 2.55, 1 at 2.71 and 1 at 2.81 Å)", "O3": "1 W at 1.92 Å, 1 Fe at 2.15 Å (W–O–Fe 162°) and 4 Sr (3 at 2.56 to 2.79 and 1 at 3.21 Å)"}, "shortest_distances_of_other_pairs_Å": {"Sr–Fe": 3.33, "Sr–W": 3.34, "Sr–Sr": 3.92, "Fe–W": 3.93}, "lowest_mixture_of_other_formulas": [{"formula": "Sr5Fe3W2O15", "space_group": "C2/m", "share_of_atoms": 0.625, "formation_energy_eV_per_atom": -2.631, "structure_is_by_analogy": true}, {"formula": "Sr7W4O19", "space_group": "C2/m", "share_of_atoms": 0.25, "formation_energy_eV_per_atom": -2.918, "structure_is_from": "the Materials Project"}, {"formula": "SrWO4", "space_group": "I4_1/a", "share_of_atoms": 0.1, "formation_energy_eV_per_atom": -2.828, "structure_is_from": "the Materials Project"}, {"formula": "Fe", "share_of_atoms": 0.025}], "energy_above_that_mixture_meV_per_atom": -20}, "measured": ["Measured at an unlisted temperature: a = 5.648 Å, b = 5.609 Å, c = 9.740 Å and β = 125.43° (Azad et al., Materials Research Bulletin 37, 1797, 2002; COD 1531102). The relaxed volume is 0.9% larger. In the measured cell, the relaxed fractional coordinates put every atom within 0.11 Å of its measured place.", "The measured magnetic order of its Fe atoms is antiferromagnetic, at low temperature (quoted by Paul et al., arXiv:1307.2587, 2013).", "The measured Néel temperature is about 35 K, from the magnetic response, on a polycrystal (quoted by Villa Hernández et al., arXiv:1911.07610, 2019).", "A real order can be non-collinear, or repeat over a longer distance than any of the few arrangements that are calculated.", "Measured: volume 12.57 Å³/atom (diffraction)."], "structure": {"cell": {"a": 5.695, "b": 5.674, "c": 9.721, "beta": 126.11}, "sites": [["Sr", "4e", 0.2533, 0.0246, 0.7488], ["Fe", "2a", 0, 0, 0], ["W", "2d", 0.5, 0, 0.5], ["O", "4e", 0.1982, 0.0058, 0.2584], ["O", "4e", 0.2718, 0.7102, 0.0318], ["O", "4e", 0.3219, 0.2367, 0.0298]], "relaxed_in": "r²SCAN+U (U = 2.5 eV on Fe and 3 eV on W)", "before_relaxation": {"source": "a measured one from the Crystallography Open Database", "space_group": "P2_1/c", "cell": {"a": 5.648, "b": 5.609, "c": 9.74, "beta": 125.43}, "sites": [["Sr", "4e", 0.2514, 0.0112, 0.749], ["Fe", "2a", 0, 0, 0], ["W", "2d", 0.5, 0, 0.5], ["O", "4e", 0.2115, 0.007, 0.261], ["O", "4e", 0.2719, 0.722, 0.0309], ["O", "4e", 0.3005, 0.239, 0.0205]]}}, "notes_on_the_results": {"notes": ["Through its 12 O, Sr shares faces with 6 Sr, 4 Fe and 4 W, and corners with 12 Sr. Through its 6 O, Fe shares faces with 8 Sr, and corners with 6 W. Through its 6 O, W shares faces with 8 Sr, and corners with 6 Fe.", "Another structure of this formula, one from the Materials Project in space group C2/m, lies 3 meV per atom above the crystal, which counts as a tie, and has nearly the same volume.", "The lowest calculated mixture of competing phases rests on the fitted energy of Fe, with which that metal's compounds are usually off by 0.1 eV for each of its atoms, and seldom by over 0.3. Alloys and other metal-rich compounds of Fe are left out in r²SCAN+U, and one of them might lower the mixture.", "Occupations of the d shells' natural orbitals, out of 1 for each spin, with U = 2.5 eV on Fe and 3 eV on W: Fe, majority 1.00 × 2, 0.99 × 3 and minority 0.96, 0.13, 0.09, 0.04 × 2; W, 0.40, 0.39, 0.36, 0.34 × 2 in both spins.", "The electrons with a U may settle in several states, and this is the lowest that a search found in this cell."]}, "run_times": {"relaxation_and_ground_state": ["r²SCAN+U single point, 6 runs (20 atoms): from 11 s (36 k-points, light settings) to 31 s (36 k-points, spin-polarised) on 4 vCPUs (AMD EPYC), summing to 2.4 min.", "r²SCAN+U single point, 12 runs (spin-polarised): from 9 s (40 atoms, 12 k-points, light settings) to 48 s (40 atoms, 80 k-points) on 16 vCPUs, summing to 4.4 min.", "r²SCAN+U search for the lowest filling of the orbitals, 2 runs (spin-polarised, light settings): 74 s (40 atoms, 9 k-points) and 7.8 min (20 atoms, 12 k-points) on 4 vCPUs (AMD EPYC).", "r²SCAN+U relaxation (20 atoms, 36 k-points, spin-polarised, 7 steps): 18 s on 16 vCPUs (AMD EPYC).", "r²SCAN+U single point with band energies, 3 runs (40 atoms, spin-polarised): from 27 s (12 k-points, bands at 12 k-points) to 82 s (80 k-points, bands at 73 k-points) on 16 vCPUs (AMD EPYC), summing to 2.9 min.", "r²SCAN+U+SOC single point with band energies (40 atoms, 12 k-points, bands at 12 k-points): 7.1 min on 16 vCPUs (Intel Xeon).", "Together these used 4.7 vCPU-hours."]}}